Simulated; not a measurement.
{"formula": "MgO2", "space_group": "Pa-3", "property": "pair of antisites", "of": {"defect": "Mg and O on each other's sites", "charge": 0}, "method": {"name": "r²SCAN supercell, relaxed in a fixed cell", "program": "dft", "known_error": "It wasn't checked against measurement; in seven tests a larger cell changed it by up to 0.34 eV, and may change it by more where the two atoms aren't neighbours or leave their sites."}, "notes": ["DFT relaxed at least one pair, and any others may have been relaxed only by a learned potential (PET-OMat).", "Only the neutral defect was calculated, though in a crystal with a gap a charged one may cost less.", "The remaining notes are on the crystal's structure and ground state.", "The gap in r²SCAN is typically 20 to 30% too narrow, by our tests."], "caution": "Some of these results are doubtful; see the notes after them.", "values": {"energy_to_exchange_two_nearby_atoms_eV": null}, "structure": {"cell": {"a": 4.834}, "sites": [["Mg", "4a", 0, 0, 0], ["O", "8c", 0.4112, 0.4112, 0.4112]], "relaxed_in": "r²SCAN", "starting_structure": "a calculated one from the Materials Project"}, "ground_state": {"method": "r²SCAN", "program": "dft", "energy_above_hull_meV_per_atom": 121, "magnetic_order": "none"}, "notes_on_the_results": {"notes": ["Its energy isn't settled. No pair that was calculated stays exchanged: on relaxing, an atom goes back to its own site."]}, "run_times": {"this_property": ["The learned potential PET-OMat, relaxations of a supercell with an antisite pair, 2 runs (108 atoms, 1 defect position): 54 to 94 s each on 16 vCPUs.", "r²SCAN relaxation in a fixed cell, 2 runs (108 atoms, 9 k-points): 3.0 min (21 steps) and 3.7 min (28 steps) on 16 vCPUs (AMD EPYC).", "r²SCAN single point, 4 runs (108 atoms, 9 k-points, spin-polarised): 52 to 70 s each on 16 vCPUs (AMD EPYC), summing to 4.0 min.", "r²SCAN single point, 2 runs (12 atoms): 4 s (81 k-points) and 19 s (243 k-points) on 4 vCPUs (AMD EPYC).", "Together these used 3.5 vCPU-hours.", "Its runs, timed or not, include those on the perfect crystal."]}}